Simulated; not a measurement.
{"fragment": "SiCl2", "formula": "SiCl2", "face": "ScSi(010)", "about": "Part of a network of reactions for the thermal atomic layer deposition of ScSi on itself. The slab was cut from the crystal at rev-vdW-DF2's lattice (a = 3.975, b = 9.870, c = 3.658 Å), and is 7.6 Å thick, with its lowest 50% of atoms held and Sc and Si outermost. In rev-vdW-DF2 it had the lowest surface energy of 26 endings of 9 low-index faces that aren't polar, each in its smallest cell, at chemical potentials midway between those of the film's equilibria with its two neighbouring solids. In rev-vdW-DF2's tests of this slab with Cl, CO and an adatom, a finer k-mesh than the energies' moved an energy of adsorption by up to 0.01 eV (0.6%), a wider cell (where the site was the same) by 0.007 eV (0.3%), and more held layers by 0.02 eV (1.1%), where the percentages are of those energies' mean size. Its low work function can bring the program's warning of density in the vacuum, but 7.5 Å more vacuum moved the energies of HN(CH₃)₂, CH₃ and Br by at most 0.001 eV (0.1% of their binding).", "method": "Plane-wave PAW DFT. rev-vdW-DF2 made the structures and vibrations, from starts that learned potentials proposed, and r²SCAN+rVV10, optB88-vdW and RPBE are single points on those structures. optB88-vdW is close kin to rev-vdW-DF2, so their agreement shows little, and RPBE has no dispersion, so it binds large fragments too weakly. A star marks what is adsorbed. Each fragment is alone in its cell on a clean face, where a film that grows is crowded and rough. Energies are electronic, with no zero-point energy unless they say so. The slab is Sc32Si32, with its lowest 32 atoms held, in a cell of 1.16 nm² by 25 Å, with a dipole correction. Its k-mesh is 2×2 shifted for structures and 3×3 for energies, which are extrapolated from a Gaussian smearing of 0.2 eV. Each energy had a search for lower electronic states. rev-vdW-DF2's also tested for a magnet, and the other methods have spin only where it found one. Free molecules and solids were relaxed in rev-vdW-DF2 too, in cells and meshes of their own, and each method has one cutoff for them and the slab. Atoms count as bonded within 1.22 times the sum of their covalent radii plus 0.1 Å, and hollows of different stacking aren't told apart. Wavenumbers are with the slab held still, so by the reduced mass the stretch of a bond to one of its atoms is too low, by up to about half where that atom is much the lighter.", "search": "The learned potential PET-MAD relaxed 112 starts, which were made by docking it at random sites. It then tried 64 changes to the lowest. Another learned potential relaxed 144 more starts. DFT relaxed 2 of the proposed structures.", "known_errors": ["Against 9 binding energies of H, O and small molecules on Ru, Rh and Ir, derived from measurements, the mean absolute error was 0.33 eV (29% of the mean size) in rev-vdW-DF2, 0.49 (43%) in r²SCAN+rVV10, 0.33 (29%) in optB88-vdW and 0.29 (25%) in RPBE. In rev-vdW-DF2, all of them were too strong. RPBE's error is mostly that of NH₃ and two alkanes, which it binds too weakly or not at all. In rev-vdW-DF2, 7 differences between them of over 0.2 eV (0.61 on average) were 25% off, and 100% had the right sign. So rev-vdW-DF2 missed our pass mark (0.2 eV and 25%, with differences under 50% off and 85% right in sign). Trends between faces are barely tested. No measured case had a halogen, a precursor or a large ligand, or was on Mo or a compound.", "A random 75 early fragments were searched again, about three times as hard and from another seed. In rev-vdW-DF2 that found a state over 0.1 eV lower (3% of a mean formation energy) in 6 of them, by at most 0.8 eV. The larger ones among them had had about 50 to 65 starts on PET-MAD, where later ones have 112."], "first_starts_that_became_something_else_on_PET-MAD": {"2 Cl* + Si*": 107, "SiCl* + Cl*": 2}, "adsorption_energy_eV": {"reaction": "SiCl2(g) → SiCl2*", "rev-vdW-DF2": -3.24, "r²SCAN+rVV10": -3.43, "optB88-vdW": -3.29, "RPBE": -2.38, "range": "1.05 eV, 34% of their mean size (0.19 eV without RPBE)", "signs": "agree"}, "formation_energy_eV": {"reaction": "2 HCl(g) + SiH4(g) → SiCl2* + 3 H2(g)", "rev-vdW-DF2": -3.43, "r²SCAN+rVV10": -3.34, "optB88-vdW": -3.54, "RPBE": -2.46, "range": "1.08 eV, 34% of their mean size (0.20 eV without RPBE)", "signs": "agree"}, "desorption": {"about": "Whole, by detailed balance with an ideal gas, assuming that every collision sticks with no barrier, on 15 sites a nm². It may react sooner. The adsorbate's atoms vibrate harmonically on a rigid slab, with imaginary modes and those under 50 cm⁻¹ raised to that, which understates the entropy of what is loosely bound.", "°C": [200, 300, 400], "rev-vdW-DF2_zero_point_change_on_adsorbing_eV": 0.01, "free_energy_of_adsorption_at_10_Pa_eV": {"rev-vdW-DF2": [-1.96, -1.71, -1.47], "r²SCAN+rVV10": [-2.16, -1.91, -1.66], "optB88-vdW": [-2.01, -1.76, -1.51], "RPBE": [-1.11, -0.86, -0.61]}, "log10_rate_constant_per_s": {"rev-vdW-DF2": [-17.0, -11.2, -7.1], "r²SCAN+rVV10": [-19.1, -12.9, -8.6], "optB88-vdW": [-17.5, -11.6, -7.5], "RPBE": [-7.9, -3.7, -0.7], "range": [11.2, 9.2, 7.9], "range_without_RPBE": [2.1, 1.7, 1.5]}}, "in_rev-vdW-DF2": {"bonded": "Cl to 2 Sc (×2); Si to 4 Sc and 1 Si", "bonds_to_the_slab_Å": {"Cl1–Sc(s)": [2.69, 2.7], "Si2–Si(s)": [2.42], "Si2–Sc(s)": [3.16, 3.17, 3.17, 3.17], "Cl3–Sc(s)": [2.69, 2.7]}, "own_bonds_Å": {"Cl1–Si2": 2.56, "Si2–Cl3": 2.56}, "bader_charge_e": -1.49, "bader_charges_e": {"Cl1": -0.74, "Si2": 0.0, "Cl3": -0.74}, "work_function_eV": {"clean": 2.93, "with_it": 3.79}, "d_band_centre_of_the_bonded_atoms_when_clean_eV": 1.38, "largest_move_of_a_slab_atom_Å": 0.18, "wavenumbers_cm-1": "63 75 93 162 164 174 185 201 241", "poses_and_their_eV_above_it_on_the_structures_mesh": [["Cl to 2 Sc (×2); Si to 4 Sc and 1 Si", 0.0], ["Si to 2 Sc and 1 Si; Cl to 2 Sc", 0.63]], "structure_Å": "Cl1 0.00 0.00 2.14; Si2 1.87 -1.72 1.87; Cl3 3.74 -3.45 2.15; Sc(s) -0.79 -1.65 0.16; Sc(s) 1.57 0.92 0.16; Si(s) 1.87 -1.72 -0.55; Sc(s) 4.53 -1.80 0.16; Sc(s) 2.17 -4.37 0.16"}, "run_times": ["a search for a fragment's poses with the learned potential PET-MAD (67 atoms): 517 s on 16 vCPUs (AMD EPYC).", "relaxations with a learned potential, and not DFT (67 atoms): 22 s on one shared H100.", "rev-vdW-DF2 relaxation of a slab, 3 runs (64 to 67 atoms): 35 to 88 s each on 16 vCPUs (AMD EPYC, Intel Xeon).", "rev-vdW-DF2 single point on a slab, with a search for lower electronic states, 3 runs (64 to 67 atoms): 26 to 314 s each on 16 vCPUs (AMD EPYC, Intel Xeon).", "r²SCAN+rVV10 single point on a slab, with a search for lower electronic states, 2 runs (64 to 67 atoms): 99 to 169 s each on 16 vCPUs (AMD EPYC, Intel Xeon).", "optB88-vdW single point on a slab, with a search for lower electronic states, 2 runs (64 to 67 atoms): 34 to 36 s each on 16 vCPUs (AMD EPYC).", "RPBE single point on a slab, with a search for lower electronic states, 2 runs (64 to 67 atoms): 23 to 48 s each on 16 vCPUs (AMD EPYC, Intel Xeon).", "rev-vdW-DF2 force constants of an adsorbate by finite differences in the DFT code (67 atoms): 384 s on 16 vCPUs (Intel Xeon)."]}